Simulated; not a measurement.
{"formula": "SrCa2PuTe4", "space_group": "P2/m", "property": "Bader charges", "method": {"name": "r²SCAN+rVV10, with Bader's analysis of the density", "program": "our DFT code", "known_error": "In our tests on over 100 crystals, our DFT code's and VASP's mean charges of an element differed by 0.01 e in the median, and by about 0.3 e at most, in perchlorates, where our DFT code's match a calculation with all the electrons."}, "notes": ["A Bader charge is not an oxidation state: in a salt it's usually smaller, and in an alloy it also counts how the atoms share the space.", "Our own script averages the atoms' charges, and gives any maximum of the density on a bond between two like atoms of a non-metal or metalloid to those atoms.", "Electrons between the atoms, as in an electride, count as an atom's unless the density has a maximum there.", "The values leave out spin–orbit coupling.", "The remaining notes are on the crystal's structure and ground state.", "A partly filled 5f shell has several states in r²SCAN, and a calculation can end in one that is up to 0.1 eV per atom above the lowest, with another gap and another ranking of the magnetic orders. In our tests, r²SCAN's volumes for metals with moments on plutonium ran from 6% too small to 10% too large.", "The ground state's moments on plutonium are the spins alone, without the orbital moments that spin–orbit coupling brings. The real moments on plutonium, and their order, may be quite different, and in many such metals they vanish.", "DFT can miss strong correlation in the 5f bands of plutonium, so the real states at the Fermi level may be quite different.", "r²SCAN+rVV10 can give a metal moments that are too large, or that the real one lacks, and can choose the wrong order."], "caution": "The crystal's structure or ground state is in some doubt; see the notes after the results.", "values": {"mean_charges_e": {"Sr": 1.45, "Ca": 1.46, "Pu": 1.4, "Te": -1.45}, "mean_basin_volumes_Å3": {"Sr": 19.9, "Ca": 14.9, "Pu": 25.2, "Te": 47.7}}, "structure": {"cell": {"a": 7.883, "b": 4.527, "c": 7.898, "beta": 109.44}, "sites": [["Sr", "1a", 0, 0, 0], ["Ca", "1e", 0.5, 0.5, 0], ["Ca", "1g", 0.5, 0, 0.5], ["Pu", "1f", 0, 0.5, 0.5], ["Te", "2m", 0.2559, 0, 0.7475], ["Te", "2n", 0.2603, 0.5, 0.2573]], "relaxed_in": "r²SCAN+rVV10", "starting_structure": "a calculated one from the Alexandria database"}, "ground_state": {"method": "r²SCAN+rVV10", "program": "our DFT code", "energy_above_hull_meV_per_atom": 32, "magnetic_order": "ferromagnetic", "kind_of_order_is_decided_in_this_method": false}, "notes_on_the_results": {"notes": ["The remaining notes are on the crystal's structure and ground state.", "The magnetic order is undecided, since the lowest states are too close to rank with confidence.", "Spin–orbit coupling takes the ground state's density of states at the Fermi level from 0.26 to 0.48 per eV per atom."]}, "run_times": {"this_property": ["Our DFT code, r²SCAN+rVV10 single point with Bader charges (8 atoms, 432 k-points, spin-polarised): 2.3 min on 16 vCPUs (Intel Xeon)."]}}